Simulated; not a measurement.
{"formula": "SrAgF4", "space_group": "C2/m", "property": "refractive index and optical absorption", "method": {"name": "r²SCAN by independent particles, moved to HSE06's gap, without excitons, local fields, phonons or spin–orbit coupling", "program": "dft", "known_error": "We have no test on magnets, and in our tests on 54 other crystals with direct gaps over 1.2 eV, it missed the refractive index measured below the gap by 3% on average."}, "notes": ["The onsets share the error of HSE06's gap. We have no test on such magnets, and in our tests on 44 magnetic insulators of 3d metals HSE06 missed the measured gap by 0.7 eV on average.", "The remaining notes are on the crystal's structure and ground state.", "r²SCAN can choose the wrong magnetic order, or give one to a crystal that really has none."], "caution": "Some of these results are doubtful; see the notes after them.", "structure": {"cell": {"a": 5.868, "b": 5.796, "c": 5.549, "beta": 99.98}, "sites": [["Ag", "2a", 0, 0, 0], ["Sr", "2d", 0, 0.5, 0.5], ["F", "8j", 0.1891, 0.2379, 0.2428]], "relaxed_in": "r²SCAN", "starting_structure": "a calculated one from the Alexandria database"}, "values": {"refractive_index_at_long_wavelengths": 1.6, "electronic_permittivity": 2.56, "refractive_index_at_589_nm": 1.63, "refractive_index_at_589_nm_by_polarisation": {"at 33° from a": 1.5, "along b": 1.67, "at 43° from c": 1.72}, "birefringence_at_long_wavelengths": 0.188, "birefringence_at_589_nm": 0.222, "abbe_number": 20, "onset_of_direct_absorption_at_1_per_μm_eV": 3.16, "onset_above_band_gap_eV": 0.1, "onset_of_direct_absorption_at_10_per_μm_eV": 3.16, "direct_absorption_at_589_nm_per_μm": 0, "efficiency_of_an_ideal_solar_cell_0.5_μm_thick_by_direct_absorption_percent": 1.0}, "ground_state": {"method": "r²SCAN", "program": "dft", "energy_above_hull_meV_per_atom": 26, "magnetic_order": "antiferromagnetic"}, "notes_on_the_results": {"notes": ["Every transition is moved up by 1.75 eV, which makes the least direct gap 3.16 eV, as in HSE06. The band gap in HSE06 is 3.06 eV, and without phonons nothing is absorbed between the two.", "The transition across r²SCAN's least direct gap is forbidden or nearly so: its Kane energy 2|p|²/m is under 0.01 eV. No transition at that point up to 3.0 eV higher has a mean Kane energy of 1 eV. But absorption is strong just above that gap, so the transition across the least direct gap doesn't describe the edge.", "Up to 10 eV, the mean ε₂, smoothed by 0.1 eV, has peaks of 0.41 at 4.6 eV, 2.1 at 5.6 eV and 2.2 at 6.3 eV.", "Sunlight (AM1.5G) offers 1.5 mA/cm² above the band gap of 3.06 eV, of which a film 500 nm thick on a mirror, with no reflection at its front, absorbs 0.4 by direct transitions. With only the radiative loss of a perfect absorber with that gap, a film's efficiency would be 1.0%. That is as uncertain as the absorption near the edge.", "The shift exceeds the gap that it corrects, so the strength of the absorption near the edge is uncertain. Where that absorption is strong, the index is uncertain too, even at long wavelengths. In a magnet one shift for all transitions is crude, and those within an ion's own shell, which colour many such crystals, are missing.", "The remaining notes are on the crystal's structure and ground state.", "The crystal lies 26 meV per atom above another structure of this formula, one built by analogy with a form of SrCuF₄, in space group I4/mcm.", "Without a U, the gap in r²SCAN of a compound with moments on an open d shell can be several times too narrow."]}, "run_times": {"this_property": ["HSE06 single point with band energies (12 atoms, 40 k-points, bands at 7 k-points, spin-polarised): 27 s on 16 vCPUs (AMD EPYC).", "r²SCAN single point with independent-particle optics (12 atoms, 240 k-points, 120-point k-mesh for the optics, 106 bands, k·p interpolation between the k-points, spin-polarised): 39 s on 16 vCPUs (AMD EPYC).", "r²SCAN single point with independent-particle optics (12 atoms, 240 k-points, 1 k-point for the optics, 27 empty bands, spin-polarised): 20 s on 16 vCPUs (AMD EPYC).", "Together these used 23 vCPU-minutes."]}}